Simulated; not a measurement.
{"formula": "Rb5ThO5", "space_group": "C2/m", "property": "plasma frequency and Fermi velocity", "method": {"name": "r²SCAN", "program": "The DFT code and BoltzTraP2 26.3.1", "known_error": "In our tests on 28 metals, its plasma frequencies missed the measured ones by 13% in the median and were mostly too high, most of all in the magnets Fe and FeSn, at 1.7 and 2.6 times the measured."}, "notes": ["BoltzTraP2 interpolated the bands from 614 irreducible k-points. The sums over the Fermi surface are at 300 K, without spin–orbit coupling. The plasma frequency is Drude's, unscreened. All electrons are taken to have one mean free path λ, which isn't calculated. Correlations that make electrons heavier are left out.", "These are the figures of the magnetic order that is given, and can change much with that order.", "The remaining notes are on the crystal's structure and ground state.", "r²SCAN can give a metal moments that are too large, or that the real one lacks, and can choose the wrong order."], "caution": "The crystal's structure or ground state is in some doubt; see the notes after the results.", "structure": {"cell": {"a": 12.953, "b": 5.302, "c": 7.747, "beta": 110.7}, "sites": [["Rb", "2a", 0, 0, 0], ["Rb", "4i", 0.3034, 0, 0.1888], ["Rb", "4i", 0.3289, 0, 0.6642], ["Th", "2c", 0, 0, 0.5], ["O", "2d", 0, 0.5, 0.5], ["O", "4i", 0.128, 0, 0.3685], ["O", "4i", 0.1316, 0, 0.7841]], "relaxed_in": "r²SCAN", "starting_structure": "a calculated one from the Alexandria database"}, "values": {"plasma_frequency_eV": 0.68, "rms_fermi_velocity_1e5_m_per_s": 0.67, "resistivity_times_mean_free_path_1e-16_ohm_m2": 80.0, "lowest_plasma_frequency_eV": 0.31, "highest_plasma_frequency_eV": 0.98, "resistivity_times_mean_free_path_along_best_axis_1e-16_ohm_m2": 43.6, "resistivity_times_mean_free_path_along_worst_axis_1e-16_ohm_m2": 258, "spin_polarisation_of_current_percent": -100}, "ground_state": {"method": "r²SCAN", "program": "dft", "energy_above_hull_meV_per_atom": 78, "magnetic_order": "ferromagnetic", "kind_of_order_is_decided_in_this_method": false}, "notes_on_the_results": {"notes": ["The plasma frequency is 0.98 eV at 16° from the normal to the ab plane, 0.56 at 16° from a and 0.31 along b, with a root mean square of 0.68.", "The resistivity times λ is 43.6 × 10⁻¹⁶ Ω m² at 14° from the normal to the ab plane, 93.6 at 14° from a and 258 along b, with a harmonic mean of 80.0.", "The mean plasma frequency is 0.00 eV for the majority spin and 0.68 eV for the minority spin, which add in squares. In these sums the two spins have 0.00 and 0.89 states per eV and atom. With one relaxation time, the current's spin polarisation is 100%, in favour of the minority spin.", "The remaining notes are on the crystal's structure and ground state.", "The magnetic order is undecided, since the lowest states are too close to rank with confidence.", "The ground state's Fermi level lies about 0.2 eV below a gap of about 1.9 eV, with 1 hole between them for every 11 atoms. The crystal's carriers and moments are those of holes in its anions' p bands. A functional without exact exchange spreads such holes too far, and so can a hybrid on the same symmetric structure. A real crystal would probably trap them, on single anions or in bonds between two, and not be a magnetic metal."]}, "run_times": {"this_property": ["r²SCAN single point with band energies, 5 runs (11 atoms, 400 k-points, spin-polarised): from 30 s (bands at 262 k-points) to 68 s (bands at 614 k-points) on 16 vCPUs, summing to 4.2 min.", "BoltzTraP2, band interpolation and Boltzmann transport, 3 runs (11 atoms, 9 bands): from 5 s (262 irreducible k-points) to 8 s (614 irreducible k-points) on 4 vCPUs (Intel Xeon), summing to 19 s.", "Together these used 69 vCPU-minutes."]}}